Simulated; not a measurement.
{"formula": "TiV2Te6", "space_group": "C2/m", "property": "electric field gradients and quadrupole couplings", "method": {"name": "r²SCAN+rVV10", "program": "dft", "known_error": "In our tests on 74 crystals, none a known magnet or with a U, 83 quadrupole couplings lay typically 10% from the measured ones, but small ones can be far off, and in four salts with nearly degenerate d orbitals Fe's Mössbauer splittings were mostly 1.6 to 3 times too large."}, "notes": ["The gradients are for atoms at rest. Vzz is the tensor's principal value of largest size. A coupling is the size of eQVzz/h, for the isotope's tabulated quadrupole moment Q (Stone, IAEA, INDC(NDS)-0833, 2021). A site's number counts its element's sites in the structure's order.", "Spin–orbit coupling is left out, which can move the gradients at and beside Te. In our tests it moved some heavy elements' by next to nothing, and Bi's in Bi₂Se₃ by over half.", "The gradients are those of the magnetic state, whose order, uneven filling of the orbitals or slight distortion can give a site a gradient or an asymmetry that the structure's symmetry forbids. Where it makes a site's atoms differ, the largest is given. An NQR line leaves out the hyperfine field of that order, which would split it.", "The remaining notes are on the crystal's structure and ground state.", "r²SCAN+rVV10 can give a metal moments that are too large, or that the real one lacks, and can choose the wrong order."], "caution": "Some of these results are doubtful; see the notes after them.", "values": {"sites": {"Ti": {"Vzz_1e21_V_per_m2": -3.3, "asymmetry": 0.42, "isotope": "49Ti", "quadrupole_coupling_size_MHz": 19.7, "highest_NQR_line_MHz": 4.15}, "V": {"Vzz_1e21_V_per_m2": 4.28, "asymmetry": 0.6, "Vzz_axis": "along b", "isotope": "51V", "quadrupole_coupling_size_MHz": 5.39, "highest_NQR_line_MHz": 1.11}, "Te1": {"Vzz_1e21_V_per_m2": -10.1, "asymmetry": 0.35}, "Te2": {"Vzz_1e21_V_per_m2": 10.1, "asymmetry": 0.31}, "Te3": {"Vzz_1e21_V_per_m2": -9.17, "asymmetry": 0.62}}}, "structure": {"cell": {"a": 14.551, "b": 3.678, "c": 9.233, "beta": 106.85}, "sites": [["Ti", "2a", 0, 0, 0], ["V", "4i", 0.3451, 0, 0.6832], ["Te", "4i", 0.0179, 0, 0.3077], ["Te", "4i", 0.2999, 0, 0.3706], ["Te", "4i", 0.3571, 0, 0.981]], "relaxed_in": "r²SCAN+rVV10", "starting_structure": "a calculated one, made by putting other elements into a structure from the Materials Project or the Crystallography Open Database and relaxing it with the learned potential PET-OMat"}, "ground_state": {"method": "r²SCAN+rVV10", "program": "dft", "energy_above_hull_meV_per_atom": 67, "magnetic_order": "ferromagnetic", "kind_of_order_is_decided_in_this_method": false}, "notes_on_the_results": {"notes": ["By Löwdin's projections, V's d orbitals hold 3.87 electrons, and dxy + dx²−y² − (dxz + dyz)/2 − dz² is +0.22, with z along the axis of Vzz. These counts move charge from anions to cations, so they compare only between sites with like neighbours, and to about 0.03 electron. A positive imbalance makes Vzz more positive, but uneven p orbitals, which aren't counted, often outweigh it.", "At Ti, Te1, Te2 and Te3, a coarser mesh of k-points may change the gradient by up to a quarter, or by 0.04 × 10²¹ V/m² where it is small.", "The remaining notes are on the crystal's structure and ground state.", "The magnetic order is undecided, since the lowest states are too close to rank with confidence."]}, "run_times": {"this_property": ["r²SCAN+rVV10 single point with electric field gradients, 2 runs (9 atoms, spin-polarised): 1.7 min (960 k-points) and 2.8 min (1,620 k-points) on 16 vCPUs (AMD EPYC).", "r²SCAN+rVV10 single point (9 atoms, 480 k-points, spin-polarised): 91 s on 16 vCPUs (AMD EPYC).", "Together these used 96 vCPU-minutes."]}}